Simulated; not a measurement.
{"formula": "CaGa2S4", "space_group": "Cccm", "property": "Seebeck coefficient against doping and temperature", "of": {"carriers": "holes"}, "method": {"name": "Boltzmann equation at a constant relaxation time, on HSE06's bands with spin–orbit coupling, as our own script fitted them to its levels and r²SCAN's", "program": "The DFT code and BoltzTraP2 26.3.1", "known_error": "In our only tests with gaps over 1 eV in r²SCAN, on three oxides and TiCoSb, whose gaps reach 2.2 eV, it fell short of all 14 measured coefficients, typically by a third. Our checks add no k-points between the lines that a note describes, so a value can occasionally be off by several times what they show, above all where many bands cross near an edge, as in a supercell."}, "notes": ["Each mass is that of one parabolic band with as many holes and the same conductivity or Seebeck coefficient.", "The values without an axis are for grains of all orientations side by side.", "While one sign of carrier conducts, the coefficient depends on how the relaxation time changes with energy, and not on its length. The second set of values has scattering in proportion to the density of states, which in doped crystals missed measurements by more, nearly always falling short, and sometimes had the wrong sign.", "The highest power factor is sought among the dopings of 10¹⁷ to 10²¹ per cm³ that give the coefficient the carriers' own sign, and leave the Fermi level within 0.5 eV of the gap.", "Doping only moves the Fermi level in the static crystal's bands, which is crude at 10²¹ per cm³. Phonon drag and polarons are left out, and whether the crystal can be so doped or so heated isn't calculated.", "The remaining notes are on the crystal's structure and ground state.", "A real form can lie above another if it is made at high pressure or temperature. DFT can also misrank two forms, as r²SCAN puts rutile above anatase, and hcp Co above bcc.", "The gap in r²SCAN is typically 20 to 30% too narrow, by our tests."], "caution": "The crystal's structure or ground state is in some doubt; see the notes after the results.", "values": {"net_doping_per_cm3": [1e+18, 1e+19, 1e+20, 1e+21], "seebeck_coefficient_microvolt_per_K": {"300 K": [590, 393, 209, 63], "600 K": [684, 486, 291, 113], "900 K": [733, 534, 337, 150]}, "seebeck_coefficient_with_scattering_by_density_of_states_microvolt_per_K": {"300 K": [509, 313, 138, 41], "600 K": [620, 422, 232, 79], "900 K": [678, 480, 285, 109]}, "seebeck_coefficient_by_axis_microvolt_per_K": {"a": {"300 K": [591, 395, 212, 72], "600 K": [694, 496, 302, 126], "900 K": [747, 549, 352, 166]}, "b": {"300 K": [573, 376, 193, 51], "600 K": [666, 468, 273, 98], "900 K": [715, 516, 320, 135]}, "c": {"300 K": [632, 435, 242, 72], "600 K": [708, 510, 312, 123], "900 K": [747, 549, 351, 157]}}, "conductivity_over_relaxation_time_1e18_per_ohm_m_s": {"300 K": [0.035, 0.35, 3.4, 28], "600 K": [0.03, 0.3, 3.0, 26], "900 K": [0.026, 0.26, 2.6, 23]}, "conductivity_over_relaxation_time_by_axis_1e18_per_ohm_m_s": {"a": {"300 K": [0.024, 0.24, 2.3, 20], "600 K": [0.021, 0.21, 2.1, 19], "900 K": [0.02, 0.2, 2.0, 18]}, "b": {"300 K": [0.06, 0.59, 5.5, 37], "600 K": [0.045, 0.45, 4.3, 33], "900 K": [0.036, 0.36, 3.5, 28]}, "c": {"300 K": [0.022, 0.23, 2.5, 27], "600 K": [0.025, 0.25, 2.6, 25], "900 K": [0.024, 0.24, 2.4, 23]}}, "fermi_level_below_the_valence_band_top_eV": {"300 K": [-0.11, -0.05, 0.02, 0.15], "600 K": [-0.28, -0.16, -0.03, 0.13], "900 K": [-0.48, -0.3, -0.11, 0.11]}, "conductivity_mass_in_electron_masses": {"300 K": [0.8, 0.8, 0.82, 1.0], "600 K": [0.93, 0.93, 0.94, 1.1], "900 K": [1.1, 1.1, 1.1, 1.2]}, "seebeck_mass_in_electron_masses": {"300 K": [2.1, 2.1, 2.2, 2.1], "600 K": [2.2, 2.2, 2.2, 2.1], "900 K": [2.1, 2.1, 2.1, 2.0]}, "highest_power_factor_over_relaxation_time_1e10_W_per_m_K2_s": {"300 K": 18, "600 K": 37, "900 K": 53}, "doping_at_that_power_factor_per_cm3": {"300 K": 3e+20, "600 K": 5e+20, "900 K": 8e+20}, "seebeck_coefficient_at_that_power_factor_microvolt_per_K": {"300 K": 138, "600 K": 166, "900 K": 171}, "gap_of_these_bands_eV": 3.79}, "structure": {"cell": {"a": 6.01, "b": 10.151, "c": 10.178}, "sites": [["Ca", "4a", 0, 0, 0.25], ["Ga", "8l", 0.0015, 0.2661, 0], ["S", "8k", 0.25, 0.25, 0.1697], ["S", "8l", 0.227, 0.9187, 0]], "relaxed_in": "r²SCAN", "starting_structure": "a calculated one from the Materials Project"}, "ground_state": {"method": "r²SCAN", "program": "dft", "energy_above_hull_meV_per_atom": 18, "magnetic_order": "none"}, "notes_on_the_results": {"notes": ["The bands are r²SCAN's, corrected by a fit to HSE06's own levels at 50 k-points. Near the edges the fit misses a point that is left out of it by about 7 meV, on average.", "The bands have a gap of 3.79 eV, against a gap of 3.06 eV in r²SCAN with spin–orbit coupling.", "Within 0.3 eV of their top, the valence bands have maxima at the zone-boundary point k = (0, 0, 0.5) (one valley, shared by 2 bands), at a point near k = (0, 0.5, 0) (2 valleys, 0.04 eV lower) and at Γ (one valley, 0.19 eV lower). Here k is in the reciprocal axes of the conventional cell. Valleys with a barrier of under 15 meV between them count as one. Where two bands cross, the interpolation can make the crossing look like a valley.", "The sums count the calculated bands' states within 1.2 eV of the band edges, with BoltzTraP2's limit on the Fermi function's argument (fd._FD_XMAX) set to 60. For the second set, our script finds the mean squared velocity at each energy in bins of 0.005 meV, on up to eight randomly shifted k-meshes.", "BoltzTraP2 interpolated the bands from 1,368 k-points that symmetry leaves distinct, and misses further points near the edges by about 1 meV. The crystal's lattice planes lie up to 10.2 Å apart, so each k-point near a band edge was put on a line of 16 across the zone, at right angles to those planes. As a check, the sums were repeated with lines of half as many, and with a Fourier series that is smoother from one line to the next, each time with other random shifts. That changes the given tables of Seebeck coefficients and conductivities by 1% or less, with a coefficient's size taken as at least 86 μV/K and at most 500.", "The remaining notes are on the crystal's structure and ground state.", "The crystal lies 18 meV per atom above another structure of this formula, one from the Materials Project in space group Fddd."]}, "run_times": {"this_property": ["r²SCAN+SOC single point with band energies, 8 runs (14 atoms, 32 k-points): from 13 s (bands at 8 k-points) to 51 s (bands at 85 k-points) on 16 vCPUs (AMD EPYC), summing to 4.2 min.", "Gaussian-process model of a hybrid's correction to the bands, 4 runs: 1 to 3 s each on 4 vCPUs (AMD EPYC), summing to 9 s.", "HSE06+SOC single point with band energies, 3 runs (14 atoms, 18 k-points, light settings): from 80 s (bands at 12 k-points) to 1.9 min (bands at 18 k-points) on 16 vCPUs (AMD EPYC), summing to 4.6 min.", "r²SCAN+SOC single point with band energies, 9 runs (14 atoms, 32 k-points): from 1.7 min to 4.5 min (both of those: bands at 110 k-points) on 16 vCPUs (Intel Xeon), summing to 27 min.", "BoltzTraP2, band interpolation and Boltzmann transport, 3 runs (14 atoms, 13 bands): from 27 s (713 irreducible k-points) to 34 s (1,368 irreducible k-points) on 4 vCPUs (AMD EPYC), summing to 92 s.", "BoltzTraP2, band interpolation and search for valleys (14 atoms, 13 bands, 387 irreducible k-points): 4 s on 4 vCPUs (AMD EPYC).", "Together these used 9.8 vCPU-hours."]}}